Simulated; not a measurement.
{"formula": "Ce3Pb4Sn3", "space_group": "Cmmm", "property": "Mössbauer parameters", "of": {"nucleus": "119Sn"}, "method": {"name": "r²SCAN", "program": "dft", "known_error": "In our tests its isomer shifts missed 27 measured ones by 0.12 mm/s on average, and its splittings were typically a quarter off, and too large for tin(II)."}, "notes": ["The parameters are for atoms at rest. Velocities are for the γ ray of 23.87 keV. The splitting has the sign of eQVzz, for the excited level's tabulated quadrupole moment Q of −132 mb (Stone, IAEA, INDC(NDS)-0833, 2021). A site's number counts its element's sites in the structure's order.", "The hyperfine field rests on the calculated magnetic order, leaves out its orbital and dipolar parts, and isn't given as a value. At Sb in Pd₂MnSb it was 15% too large (Phys. Rev. C 13, OSTI 7362589).", "The isomer shift is against CaSnO₃ or SnO₂, from the density at the nucleus by a straight line that is fitted to the measured shifts of 27 sites. How well it ranks similar crystals hasn't been tested.", "Spin–orbit coupling is left out, which can move the gradients at and beside Ce, Pb and Sn. In our tests it moved some heavy elements' by next to nothing, and Bi's in Bi₂Se₃ by over half.", "The gradients are those of the magnetic state, whose order, uneven filling of the orbitals or slight distortion can give a site a gradient or an asymmetry that the structure's symmetry forbids.", "The remaining notes are on the crystal's structure and ground state.", "r²SCAN leaves the 4f electron of trivalent Ce at the Fermi level, which can make an insulator a metal. A partly filled 4f shell has several states in r²SCAN, and a calculation can end in one that is up to 0.1 eV per atom above the lowest.", "r²SCAN can give a metal moments that are too large, or that the real one lacks, and can choose the wrong order."], "caution": "The crystal's structure or ground state is in some doubt; see the notes after the results.", "values": {"sites": {"Sn1": {"isomer_shift_mm_per_s": 2.48, "quadrupole_splitting_mm_per_s": -1.61, "Vzz_1e21_V_per_m2": 19.4, "asymmetry": 0.15, "Vzz_axis": "along b", "contact_hyperfine_field_T": null}, "Sn2": {"isomer_shift_mm_per_s": 2.2, "quadrupole_splitting_mm_per_s": 1.76, "Vzz_1e21_V_per_m2": -19.7, "asymmetry": 0.69, "Vzz_axis": "along c", "contact_hyperfine_field_T": null}}, "mean_isomer_shift_mm_per_s": 2.3}, "structure": {"cell": {"a": 4.614, "b": 26.297, "c": 4.778}, "sites": [["Ce", "2a", 0, 0, 0], ["Ce", "4i", 0, 0.1875, 0], ["Pb", "4i", 0, 0.4053, 0], ["Pb", "4j", 0, 0.0964, 0.5], ["Sn", "2c", 0.5, 0, 0.5], ["Sn", "4j", 0, 0.2881, 0.5]], "relaxed_in": "r²SCAN", "starting_structure": "a calculated one from the Open Quantum Materials Database"}, "ground_state": {"method": "r²SCAN", "program": "dft", "energy_above_hull_meV_per_atom": 5, "magnetic_order": "ferrimagnetic", "kind_of_order_is_decided_in_this_method": false}, "notes_on_the_results": {"notes": ["At Sn1 the calculation gives a contact hyperfine field of +22.0 T, counted as positive along the crystal's net spin moment.", "At Sn2 the calculation gives a contact hyperfine field of −9.4 T, counted as positive along the crystal's net spin moment.", "By Löwdin's projections, Sn1's valence shell holds 1.51 s and 2.48 p electrons, of which the p orbital along the axis of Vzz holds 0.69 electrons, and the two across it 0.90 each on average; Sn2's valence shell holds 1.46 s and 2.72 p electrons, of which the p orbital along the axis of Vzz holds 1.08 electrons, and the two across it 0.82 each on average. These counts move charge from anions to cations, so they compare only between sites with like neighbours, and to about 0.03 electron. In our tests such counts followed large changes of a gradient, but not always those of about 10%. In a few test crystals an s electron was worth about +3.6 mm/s of shift, and a p electron −0.4.", "The remaining notes are on the crystal's structure and ground state.", "The magnetic order is undecided, since the lowest states are too close to rank with confidence."]}, "run_times": {"this_property": ["r²SCAN single point with electric field gradients, 2 runs (10 atoms, spin-polarised): 4.9 min (630 k-points) and 8.5 min (1,440 k-points) on 16 vCPUs (Intel Xeon).", "r²SCAN single point (10 atoms, 480 k-points, spin-polarised): 2.7 min on 16 vCPUs (Intel Xeon).", "Together these used 4.3 vCPU-hours."]}}